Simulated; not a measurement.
{"what": "The passage of one Sc atom through hexagonal bilayer SiO₂ with no defect.", "series": ["Metals through hexagonal bilayer SiO₂ with no defect (the metal changes)", "Sc through openings in hexagonal bilayer SiO₂ (the opening changes)", "Sc through sheets with no defect (the sheet changes)"], "method": "Plane-wave PAW DFT in our DFT code, with a smooth cutoff about 540 eV, Gaussian smearing of 0.01 eV, a dipole correction and a search for lower electronic states at each minimum and top. Structures, and every value that names no other method, are from r²SCAN+rVV10 on Γ alone, at its own lattice constant. The values of HSE06+rVV10, rev-vdW-DF2, RPBE are single points at those structures, and not their own minima or saddles. HSE06's rVV10 has our DFT code's own fitted damping. RPBE has no dispersion. The periodic cell is neutral, with one guest, and the sheet free-standing, with no substrate, metal film or field. Energies are static, with no zero-point or thermal terms, and with collinear spin and no spin–orbit coupling.", "search": "The learned potential PET-MAD-S 1.6 proposed the structures: it dropped the atom on up to ten spots of each face (or of one, where they're alike) and put it at 16 random places in the sheet, all within 3.2 Å of the cell's middle, and relaxed 13 ways through, of which 1 had its minima relaxed in DFT. The minima and tops given here were then relaxed in r²SCAN+rVV10, with every atom free and the cell fixed, the tops by a climbing elastic band. The atom was also dropped on any of the usual sites that those lacked in r²SCAN+rVV10 itself. The path is the lowest over all those hops, which may be joined through copies by symmetry. Hops that looked far lower than the highest weren't climbed. No path was tried on which the atom stays behind in place of one of the sheet's, so a lower route may exist.", "lab_check": "The barriers are unchecked, as we found no measured one for a metal's passage through a known opening. Against related measurements, mostly on supported sheets or bulk crystals, r²SCAN+rVV10 missed two of our marks. Taking a top under the free atom's energy plus 0.3 eV as passable, it gave 4 of 5 reported outcomes (3 of them inferred with DFT's help), but not the only one that was blocked, Au at bilayer silica. For K on graphene it gave a binding 46% (0.46 eV) stronger, and a height just over 7% lower, than those on graphite, against marks of 25% and 7%. It met our marks on 6 bond lengths in graphene's holes (1.2% off on average; 4 are EXAFS fits of N-doped carbon powders) and on adatoms' sites and magnetism (5 of 6 right, but not Co's site).", "known_errors": "The search can miss a lower path or minimum. A second one, with other random starts and twice the effort, moved 5 of 58 random cases' barriers by over 0.1 eV: one down by 0.4 eV (53%), and four up by 8 to 14%. Another learned potential led DFT to a barrier over 0.1 eV lower in 2 of 27 (by 4 to 5%), and to such a deeper minimum in 1 of 28 (by 7% of its binding). Cells about twice as large moved 10 barriers by 0.05 eV on average (1.5% of their mean, but 45% of the smallest), and their binding energies by up to 7%, though the cases that depend most on the k-mesh weren't among them. In 4 cases VASP, on the same structures, differed by up to 0.02 eV in the barrier (at most 8%) and up to 0.13 eV in the binding energy (29% of that one).", "definitions": "A minimum counts if the guest has pulled none of the sheet's atoms from its place, or else only where no other was found. A landing is the lowest such one that an atom dropped from that side relaxed into, which can lie within the sheet, or at which the proposed paths stopped at over 2.6 Å from the middle on that side, if the way from there has the same top. A barrier is the path's top over that landing, so it leaves out the energy to get away again afterwards. The binding energy is the free atom's and the empty sheet's, less that of the deepest minimum that counts, which needn't lie on the path. A height is over the sheet's middle plane, as that lies about the atom. The solid metal is hcp Sc.", "empty_sheet": {"cell": "Si28O56", "unstrained_lattice_constant_A": 5.262, "faces_are_alike": true, "widest_straight_channel_radius_to_the_nuclei_A": 2.62, "cell_moment_muB": {"r²SCAN+rVV10": 0.0, "HSE06+rVV10": 0.0, "rev-vdW-DF2": 0.0, "RPBE": 0.0}, "highest_filled_and_lowest_empty_level_from_the_upper_vacuum_eV": {"r²SCAN+rVV10": [-8.43, -2.34], "HSE06+rVV10": [-9.31, -2.25]}}, "free_atom_moment_muB": {"r²SCAN+rVV10": 1.0, "HSE06+rVV10": 1.0, "rev-vdW-DF2": 1.0, "RPBE": 1.0}, "outcome": "In r²SCAN+rVV10 the cell's moment is 1 μB at the upper landing and 3 at the top, so the barrier assumes that the spin changes freely on the way.", "energies": {"barrier_from_above_eV": {"r²SCAN+rVV10": 1.14, "HSE06+rVV10": 1.19, "rev-vdW-DF2": 1.34, "RPBE": 1.17}, "binding_energy_eV": {"r²SCAN+rVV10": 0.49, "HSE06+rVV10": 0.13, "rev-vdW-DF2": 0.56, "RPBE": -0.44}, "top_over_the_free_atom_eV": {"r²SCAN+rVV10": 0.65, "HSE06+rVV10": 1.07, "rev-vdW-DF2": 0.78, "RPBE": 1.61}, "deepest_minimum_over_the_solid_metal_eV": {"r²SCAN+rVV10": 3.71}, "top_over_the_solid_metal_eV": {"r²SCAN+rVV10": 4.85}}, "agreement": {"barrier_from_above": "The 4 functionals span 0.20 eV (18% of r²SCAN+rVV10's value), and agree on the sign.", "binding_energy": "The 4 functionals span 1.00 eV (204% of r²SCAN+rVV10's value), and differ in sign.", "top_over_the_free_atom": "The 4 functionals span 0.96 eV (148% of r²SCAN+rVV10's value), and agree on the sign."}, "rates": {"about": "log₁₀ of the passages a second of an atom at the upper landing, by Arrhenius's law with an assumed, and not calculated, attempt frequency of 10¹³ per second. It leaves out getting away on the far side, and the atom's leaving by easier ways.", "at_100_C": {"r²SCAN+rVV10": -2.4, "HSE06+rVV10": -3.1, "rev-vdW-DF2": -5.1, "RPBE": -2.8, "spread_in_decades": 2.7}, "at_400_C": {"r²SCAN+rVV10": 4.5, "HSE06+rVV10": 4.1, "rev-vdW-DF2": 3.0, "RPBE": 4.2, "spread_in_decades": 1.5}}, "landing_from_above": {"height_A": 2.56, "nearest_neighbours_A": {"O": [2.48, 2.49, 2.5, 2.51, 2.73, 2.73], "Si": [3.17, 3.17]}, "guest_hirshfeld_moment_muB": 1.27, "guest_bader_charge_e": 0.76, "largest_move_of_a_sheet_atom_A": 0.18, "cell_moment_muB": {"r²SCAN+rVV10": 1.0, "HSE06+rVV10": 1.0, "rev-vdW-DF2": 1.0, "RPBE": 1.0}, "highest_filled_and_lowest_empty_level_from_the_upper_vacuum_eV": {"r²SCAN+rVV10": [-2.77, -2.31], "HSE06+rVV10": [-2.85, -2.22]}}, "top_of_the_path": {"height_A": -0.53, "nearest_neighbours_A": {"O": [2.61, 2.63], "Si": [2.87, 2.92]}, "guest_hirshfeld_moment_muB": 1.88, "guest_bader_charge_e": 0.6, "largest_move_of_a_sheet_atom_A": 0.3, "cell_moment_muB": {"r²SCAN+rVV10": 3.0, "HSE06+rVV10": 3.0, "rev-vdW-DF2": 2.83, "RPBE": 3.0}, "highest_filled_and_lowest_empty_level_from_the_upper_vacuum_eV": {"r²SCAN+rVV10": [-2.95, -2.57], "HSE06+rVV10": [-3.38, -2.52]}, "energy_of_bending_the_sheet_alone_eV": 0.33}, "path": {"about": "From above to below, in r²SCAN+rVV10. Energies count from the landing from above, and the images' include the smearing's entropy.", "steps": [{"minimum_eV": 0.0, "height_A": 2.56, "nearest_neighbours_A": {"O": [2.48, 2.49, 2.5, 2.51, 2.73, 2.73], "Si": [3.17, 3.17]}}, {"hop": "climbed", "top_eV": 1.14, "images_height_A": [2.56, 1.59, 1.01, 0.07, -0.0, -0.53, -1.05, -2.12, -2.56], "images_eV": [0.0, 0.98, 1.04, 0.94, 0.92, 1.14, 1.02, 0.33, 0.0], "images_cell_moment_muB": [1.0, 3.0, 3.0, 3.0, 3.0, 3.0, 3.0, 1.0, 1.0], "its_dips_relaxed": [{"minimum_eV": 0.92, "height_A": -0.0, "nearest_neighbours_A": {"O": [2.57, 2.58], "Si": [3.17, 3.17, 3.18, 3.18]}}]}, {"minimum_eV": 0.0, "height_A": -2.56, "nearest_neighbours_A": {"O": [2.48, 2.49, 2.5, 2.51, 2.73, 2.73], "Si": [3.17, 3.17]}}]}, "structures": {"about": "Cartesian positions in Å, from r²SCAN+rVV10, of the guest and of 24 of the sheet's atoms about its way.", "cell": [[13.155, 4.557, 0.0], [-10.524, 9.114, 0.0], [0.0, 0.0, 18.0]], "empty": ["Si 2.63 1.52 1.61", "O 2.63 1.52 0.00", "Si 2.63 1.52 -1.61", "O 1.32 2.29 2.15", "O 1.31 2.26 -2.15", "O 2.62 0.00 2.15", "O 2.65 0.00 -2.15", "O -1.31 2.27 2.15", "O -1.32 2.29 -2.15", "Si -2.63 -1.52 1.61", "O -2.63 -1.52 0.00", "Si -2.63 -1.52 -1.61", "Si 0.00 -3.04 1.61", "O 0.00 -3.04 0.00", "Si 0.00 -3.04 -1.61", "O -1.31 -2.27 2.15", "O -1.32 -2.29 -2.15", "O -2.64 0.00 2.15", "O -2.62 0.00 -2.15", "Si 2.63 -1.52 1.61", "O 2.63 -1.52 0.00", "Si 2.63 -1.52 -1.61", "O 1.32 -2.29 2.15", "O 1.31 -2.26 -2.15"], "landing_from_above": ["Sc 0.00 0.00 2.55", "Si 2.62 1.50 1.59", "O 2.66 1.53 -0.01", "Si 2.63 1.52 -1.63", "O 1.22 2.14 2.16", "O 1.31 2.28 -2.15", "O 2.47 -0.03 2.17", "O 2.64 -0.01 -2.15", "O -1.35 2.34 2.17", "O -1.33 2.29 -2.15", "Si -2.62 -1.50 1.59", "O -2.66 -1.53 -0.01", "Si -2.63 -1.52 -1.63", "Si 0.02 -3.05 1.58", "O -0.01 -3.09 -0.01", "Si 0.00 -3.04 -1.63", "O -1.22 -2.13 2.16", "O -1.31 -2.28 -2.15", "O -2.48 0.03 2.17", "O -2.64 0.01 -2.15", "Si 2.65 -1.55 1.59", "O 2.69 -1.55 -0.01", "Si 2.64 -1.53 -1.63", "O 1.35 -2.34 2.17", "O 1.33 -2.29 -2.15"], "top_of_the_path": ["Sc 0.16 -0.40 -0.52", "Si 2.63 1.51 1.62", "O 2.69 1.47 0.00", "Si 2.68 1.51 -1.62", "O 1.36 2.35 2.13", "O 1.25 2.11 -2.10", "O 2.61 0.00 2.18", "O 2.94 0.02 -2.21", "O -1.31 2.26 2.15", "O -1.36 2.35 -2.12", "Si -2.64 -1.53 1.63", "O -2.68 -1.59 0.01", "Si -2.68 -1.55 -1.60", "Si 0.01 -3.02 1.63", "O 0.03 -2.96 0.00", "Si 0.01 -3.04 -1.63", "O -1.31 -2.26 2.17", "O -1.36 -2.34 -2.13", "O -2.70 -0.01 2.14", "O -2.54 -0.01 -2.09", "Si 2.62 -1.52 1.63", "O 2.58 -1.51 0.00", "Si 2.65 -1.47 -1.62", "O 1.38 -2.38 2.20", "O 1.26 -2.15 -2.17"]}, "run_times": ["relaxation with r²SCAN+rVV10 in our DFT code (12 atoms): 12 s on 8 vCPUs (AMD EPYC).", "starting structures, relaxed by the learned potential PET-MAD-S 1.6 (84 atoms): 62 s on 4 vCPUs (AMD EPYC).", "r²SCAN+rVV10 relaxations in our DFT code, with searches for lower electronic states, 6 runs (84 to 85 atoms): 29 to 1,143 s each on 16 vCPUs (AMD EPYC, Intel Xeon).", "a search for resting places and paths, by the learned potential PET-MAD-S 1.6 (85 atoms): 893 s on 8 vCPUs (Intel Xeon).", "r²SCAN+rVV10 climbing elastic band in our DFT code, with a search for lower electronic states at its top (85 atoms): 2,533 s on 16 vCPUs (AMD EPYC).", "single points in our DFT code, with searches for lower electronic states, by r²SCAN+rVV10, rev-vdW-DF2, RPBE, 4 runs (1 to 85 atoms): 47 to 566 s each on 16 vCPUs (AMD EPYC, Intel Xeon).", "HSE06+rVV10 single point in our DFT code, started from r²SCAN+rVV10's, with searches for lower electronic states, 2 runs (85 atoms): 30 to 38 s each on one H100.", "single points in our DFT code, with searches for lower electronic states, by r²SCAN+rVV10 (84 atoms): 45 s on 16 vCPUs (Intel Xeon).", "HSE06+rVV10 single point in our DFT code, started from r²SCAN+rVV10's, with searches for lower electronic states, 2 runs (1 to 84 atoms): 16 to 18 s each on one H200.", "r²SCAN+rVV10 relaxation of the solid metal in our DFT code (2 atoms): 23 s on 8 vCPUs (AMD EPYC)."]}